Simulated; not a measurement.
{"formula": "CuMg2(PO4)2", "space_group": "P-1", "property": "magnetic ground state among collinear orders", "method": {"name": "r²SCAN", "program": "dft", "known_error": "On insulators without a U in our tests, it told rightly whether a magnet has a net moment or is an antiferromagnet in 124 of 135, missed measured ordered moments by 0.4 μB on average, and gave an order to 9 of 22 that really have none. Its competing phases and elements may have used one too. Put on one zero, their energies agreed within 0.13 meV per atom in nine of ten, but about one magnetic run in fifty ended in another state."}, "notes": ["The moments are spins alone, and a site's is that within a sphere whose radius is about 0.4 of its atom's shortest bond.", "A label such as O2 counts that element's sites, in the structure's order."], "caution": "Some of these results are doubtful; see the notes after them.", "structure": {"cell": {"a": 4.836, "b": 5.248, "c": 6.42, "alpha": 71.35, "beta": 86.95, "gamma": 68.59}, "sites": [["Cu", "1a", 0, 0, 0], ["Mg", "2i", 0.2849, 0.2459, 0.3082], ["P", "2i", 0.3604, 0.3538, 0.7745], ["O", "2i", 0.1491, 0.6606, 0.6621], ["O", "2i", 0.2377, 0.2232, -0.0041], ["O", "2i", 0.3312, 0.6402, 0.1724], ["O", "2i", 0.399, 0.1586, 0.6316]], "relaxed_in": "r²SCAN", "starting_structure": "a calculated one from the Open Quantum Materials Database"}, "values": {"magnetic_order": "ferromagnetic", "kind_of_order_is_decided_in_this_method": false, "net_moment_μB_per_formula_unit": 1.0, "magnetisation_T": 0.081, "site_moments_μB": {"Cu": 0.7, "O2": 0.06, "O3": 0.06}, "list_of_orders": [{"order": "spins opposed in none of the Cu–Cu pairs at 4.84 Å, all at 5.25 Å and none at 6.42 Å", "energy_meV_per_magnetic_atom": -0.2}, {"order": "spins opposed in none of the Cu–Cu pairs at 4.84 Å, all at 5.25 Å and all at 6.42 Å", "energy_meV_per_magnetic_atom": -0.1}, {"order": "spins opposed in none of the Cu–Cu pairs at 4.84 Å, none at 5.25 Å and all at 6.42 Å", "energy_meV_per_magnetic_atom": 0.0}, {"order": "parallel spins", "energy_meV_per_magnetic_atom": 0}, {"order": "spins opposed in all of the Cu–Cu pairs at 4.84 Å, all at 5.25 Å and all at 6.42 Å", "energy_meV_per_magnetic_atom": 1.3}]}, "ground_state": {"method": "r²SCAN", "program": "dft", "energy_above_hull_meV_per_atom": 0}, "notes_on_the_results": {"notes": ["By their coarse meshes of k-points, the list's energies can be several meV off.", "The magnetic order is undecided, since the lowest states are too close to rank with confidence. One of them has opposed spins and no net moment, and the values are for another.", "No state is clearly lower than this one, of those found from ten collinear starts. The list's distances and energies, per Cu, are from rougher runs with fewer k-points, on the structure relaxed from parallel spins. With the full k-points, and relaxed only where that promised a gain, the best other state lies 0.2 meV per Cu lower. That is so slight that parallel spins are shown by convention. The gap depends on the order: in r²SCAN and on the same k-points, another state, with opposed spins and no net moment, has a gap that is 0.07 eV wider. The list leaves out further states, from +1.3 up.", "Without a U, the gap in r²SCAN of a compound with moments on an open d shell can be several times too narrow."]}}